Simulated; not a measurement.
{"series": "Gases through monolayer 1H-MoSe₂ with a vacancy of one Mo and three of its Se neighbours (cut from the upper face)", "what_changes": "the gas", "about": "These values are gathered from the members' own records, and the series may have further members that aren't given here. A pair of members is compared in the methods that have both. The methods disagree on it if two put it in opposite orders, each by more than any stated margin, and it's otherwise too close to tell if one is within that margin. Signs are counted likewise. A percentage is null where the mean size is within the margin. Agreement between methods doesn't show that they're right.", "quantities": [{"quantity": "the highest saddle on the lowest way through that was found, over the free gas and the empty sheet (negative where it's no barrier to a molecule that comes from the gas), in eV", "methods_and_checks": ["Plane-wave PAW DFT in VASP 6.6.1, on a neutral, free-standing sheet. r²SCAN+rVV10 (in TaS₂ and NbS₂, rev-vdW-DF2) relaxed the minima and paths, which the learned potential PET-MAD-S 1.6 proposed, and the other functionals are single points at its structures. Energies are static, with no zero-point terms. This kind missed four of its five marks against measurements, in r²SCAN+rVV10, one of them only for want of two rates. The barriers out of bilayer silica's cage for Ar, Kr and Xe are 1% under, 11% over and 22% over those that we infer from release temperatures on Ru (Zhong et al., Adv. Funct. Mater. 29, 1806583), so their rise from Ar to Xe is 57% too steep. Ten wells on graphene are 19% deeper in all than values scaled from graphite's, and neon's twice as deep. Three wells' heights are within 4%. Of twelve measured limits on rates through perfect sheets, ten are met, and for two we have no rate. We found no measured barrier for a known vacancy, boundary or hole, so those are unchecked. The search can miss a lower path or minimum. Eight random cases were searched again, harder and from another seed: seven gave the same within 2 meV, and one a top 16% higher. In cells 1.8 times as large, three cases on graphene and h-BN had tops and wells within 7%. The other functionals are at the main one's lattice constant, so part of their spread is strain. In graphene and h-BN, RPBE gains about 0.8 eV for each Å by which the sheet's bonds lengthen in all, which can be most of a low barrier, and rev-vdW-DF2 a third of that. On the chalcogenides that turns the relaxations' noise into up to 0.01 eV, or all of helium's well. "], "members": [{"member": "H₂", "note": "There is no barrier to give, as the learned potential found no way on which the gas came through whole and left the sheet's atoms in their places. DFT didn't test that. The search met a minimum in which the gas has broken, 0.24 eV under the free gas in r²SCAN+rVV10, which includes any change in the sheet's own form. The barrier to that wasn't calculated."}, {"member": "He", "r²SCAN+rVV10": 1.62, "HSE06+D3(BJ)": 1.27, "rev-vdW-DF2": 1.72, "RPBE+D3(0)": 1.82}, {"member": "Ne", "r²SCAN+rVV10": 2.02, "HSE06+D3(BJ)": 1.8, "rev-vdW-DF2": 2.29, "RPBE+D3(0)": 2.45}, {"member": "Ar", "note": "At the path's start one of the sheet's atoms has gone over to its other face, so the well there is of another form of the opening, and isn't given. The path's images include that atom's move, which the gas needn't cause.", "r²SCAN+rVV10": 3.25, "HSE06+D3(BJ)": 2.91, "rev-vdW-DF2": 3.39, "RPBE+D3(0)": 3.6}], "agreement": {"margin": 0.05, "all methods": {"on_each_member's_sign": {"agree": 3, "disagree": 0}, "on_each_pair's_order": {"agree": 3, "disagree": 0}}, "HSE06+D3(BJ) against r²SCAN+rVV10": {"on_each_member's_sign": {"agree": 3, "disagree": 0}, "on_each_pair's_order": {"agree": 3, "disagree": 0}, "mean_difference": -0.303, "mean_absolute_difference_as_percent_of_the_mean_size": 13.2, "mean_absolute_difference_in_changes_between_members_as_percent_of_their_mean_size": 8.0}, "rev-vdW-DF2 against r²SCAN+rVV10": {"on_each_member's_sign": {"agree": 3, "disagree": 0}, "on_each_pair's_order": {"agree": 3, "disagree": 0}, "mean_difference": 0.17, "mean_absolute_difference_as_percent_of_the_mean_size": 7.4, "mean_absolute_difference_in_changes_between_members_as_percent_of_their_mean_size": 10.4}, "RPBE+D3(0) against r²SCAN+rVV10": {"on_each_member's_sign": {"agree": 3, "disagree": 0}, "on_each_pair's_order": {"agree": 3, "disagree": 0}, "mean_difference": 0.327, "mean_absolute_difference_as_percent_of_the_mean_size": 14.2, "mean_absolute_difference_in_changes_between_members_as_percent_of_their_mean_size": 14.1}}}, {"quantity": "the lowest unbonded minimum that was found at the opening before any hump of the way through, from above, over the free gas and the empty sheet (negative where it binds), in eV", "methods_and_checks": ["Plane-wave PAW DFT in VASP 6.6.1, on a neutral, free-standing sheet. r²SCAN+rVV10 (in TaS₂ and NbS₂, rev-vdW-DF2) relaxed the minima and paths, which the learned potential PET-MAD-S 1.6 proposed, and the other functionals are single points at its structures. Energies are static, with no zero-point terms. This kind missed four of its five marks against measurements, in r²SCAN+rVV10, one of them only for want of two rates. The barriers out of bilayer silica's cage for Ar, Kr and Xe are 1% under, 11% over and 22% over those that we infer from release temperatures on Ru (Zhong et al., Adv. Funct. Mater. 29, 1806583), so their rise from Ar to Xe is 57% too steep. Ten wells on graphene are 19% deeper in all than values scaled from graphite's, and neon's twice as deep. Three wells' heights are within 4%. Of twelve measured limits on rates through perfect sheets, ten are met, and for two we have no rate. We found no measured barrier for a known vacancy, boundary or hole, so those are unchecked. The search can miss a lower path or minimum. Eight random cases were searched again, harder and from another seed: seven gave the same within 2 meV, and one a top 16% higher. In cells 1.8 times as large, three cases on graphene and h-BN had tops and wells within 7%. The other functionals are at the main one's lattice constant, so part of their spread is strain. In graphene and h-BN, RPBE gains about 0.8 eV for each Å by which the sheet's bonds lengthen in all, which can be most of a low barrier, and rev-vdW-DF2 a third of that. On the chalcogenides that turns the relaxations' noise into up to 0.01 eV, or all of helium's well. "], "members": [{"member": "H₂", "r²SCAN+rVV10": -0.062, "HSE06+D3(BJ)": -0.104, "rev-vdW-DF2": -0.067, "RPBE+D3(0)": -0.086}, {"member": "He", "r²SCAN+rVV10": -0.018, "HSE06+D3(BJ)": -0.033, "rev-vdW-DF2": -0.025, "RPBE+D3(0)": -0.031}, {"member": "Ne", "r²SCAN+rVV10": -0.081, "HSE06+D3(BJ)": -0.058, "rev-vdW-DF2": -0.045, "RPBE+D3(0)": -0.046}, {"member": "Ar", "note": "At the path's start one of the sheet's atoms has gone over to its other face, so the well there is of another form of the opening, and isn't given. The path's images include that atom's move, which the gas needn't cause."}], "agreement": {"margin": 0.02, "all methods": {"on_each_member's_sign": {"agree": 2, "disagree": 0, "too_close_to_tell": 1}, "on_each_pair's_order": {"agree": 1, "disagree": 0, "too_close_to_tell": 2}}, "HSE06+D3(BJ) against r²SCAN+rVV10": {"on_each_member's_sign": {"agree": 2, "disagree": 0, "too_close_to_tell": 1}, "on_each_pair's_order": {"agree": 2, "disagree": 0, "too_close_to_tell": 1}, "mean_difference": -0.0113, "mean_absolute_difference_as_percent_of_the_mean_size": 49.7, "mean_absolute_difference_in_changes_between_members_as_percent_of_their_mean_size": 103.2}, "rev-vdW-DF2 against r²SCAN+rVV10": {"on_each_member's_sign": {"agree": 2, "disagree": 0, "too_close_to_tell": 1}, "on_each_pair's_order": {"agree": 1, "disagree": 0, "too_close_to_tell": 2}, "mean_difference": 0.008, "mean_absolute_difference_as_percent_of_the_mean_size": 29.8, "mean_absolute_difference_in_changes_between_members_as_percent_of_their_mean_size": 68.3}, "RPBE+D3(0) against r²SCAN+rVV10": {"on_each_member's_sign": {"agree": 2, "disagree": 0, "too_close_to_tell": 1}, "on_each_pair's_order": {"agree": 1, "disagree": 0, "too_close_to_tell": 2}, "mean_difference": -0.000667, "mean_absolute_difference_as_percent_of_the_mean_size": 44.7, "mean_absolute_difference_in_changes_between_members_as_percent_of_their_mean_size": 93.7}}}]}